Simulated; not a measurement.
{"formula": "YSbS3", "space_group": "P2_1/m", "property": "large polarons", "method": {"name": "r²SCAN+rVV10, by Fröhlich's model and Feynman's solution of it, from the band masses, the Born charges and the vibrations at Γ, with the response to a field in r²SCAN", "program": "dft", "known_error": "In our tests on six simple semiconductors and halides, the electrons' coupling lay within 20% of the value that follows from measurements in five (listed by Devreese, arXiv:cond-mat/0004497) and was half of it in CuCl (whose measured phonon we took from memory), and holes, edges of d or f bands and compounds of Pb, Bi or Po weren't tested."}, "notes": ["Spin–orbit coupling is left out. Where an edge is made of the levels of Sb, other than s levels, it can change that carrier's mass severalfold, and the other values change with the mass.", "Masses are in electron masses, at the polar phonons' energy from each band edge, and α is the Fröhlich coupling. The model leaves out short-range forces, which can trap a carrier whatever its α.", "Here k is in the reciprocal vectors of the cell that is given.", "The remaining notes are on the crystal's structure and ground state.", "Without spin–orbit coupling, a narrow gap in r²SCAN+rVV10 of a compound of Sb, Te, Hg or Tl can be too wide as well as too narrow."], "caution": "Some of these results are doubtful; see the notes after them.", "structure": {"cell": {"a": 7.529, "b": 3.992, "c": 7.664, "beta": 94.54}, "sites": [["Y", "2e", 0.0853, 0.25, 0.241], ["Sb", "2e", 0.4096, 0.25, 0.8234], ["S", "2e", 0.1298, 0.25, 0.6258], ["S", "2e", 0.462, 0.25, 0.3345], ["S", "2e", 0.8115, 0.25, 0.9727]], "relaxed_in": "r²SCAN+rVV10", "starting_structure": "a calculated one from the Alexandria database"}, "values": {"electron_frohlich_coupling": 1.52, "electron_polaron_binding_meV": 51, "electron_polaron_mass_m_e": 1.2, "hole_frohlich_coupling": 1.27, "hole_polaron_binding_meV": 42, "hole_polaron_mass_m_e": 0.91, "mean_longitudinal_polar_phonon_meV": 32}, "ground_state": {"method": "r²SCAN+rVV10", "program": "dft", "energy_above_hull_meV_per_atom": 32, "magnetic_order": "none"}, "notes_on_the_results": {"notes": ["ε∞ is 9.18 and ε₀ is 26.7, and 1/ε∞ − 1/ε₀, as a mean over directions, is 0.0690. The longitudinal polar modes that screen most lie between 17 and 41 meV.", "Electrons, at the zone-boundary point k = (0, 0, 0.5): the conductivity mass is 0.80, and α uses ⟨√m⟩² = 1.2. Summed over the polar modes, α is 1.52, and with a mean phonon of 33 meV the length √(ħ/2mω) is 10.0 Å. The polaron is bound by 51.1 meV, and its mass is 1.2. With the band's anisotropy, the coupling adds to the polaron's mass, to first order, as α = 2.27 would in a round band. By direction and band, the masses run from about 0.33 to 7.9 or more, so one mass stands for them only roughly.", "Holes, at the zone-boundary point k = (0.5, 0, 0): the conductivity mass is 0.70, and α uses ⟨√m⟩² = 0.77. Summed over the polar modes, α is 1.27, and with a mean phonon of 32 meV the length √(ħ/2mω) is 12.4 Å. The polaron is bound by 41.5 meV, and its mass is 0.91. With the band's anisotropy, the coupling adds to the polaron's mass, to first order, as α = 1.41 would in a round band. By direction and band, the masses run from about 0.38 to 1.3 or more, so one mass stands for them only roughly. Another valley at the zone-boundary point k = (0, 0, 0.5), 0.09 eV further from the gap, is left out.", "Each band within 0.12 eV of an edge is calculated out to 0.4 Å⁻¹ from it, and interpolated smoothly between the calculated directions. The conductivity mass is from the carriers' mean squared speed in those bands, by Boltzmann's weights. Their kT is set to two fifths of the phonons' energy, so that a parabolic band's current would be carried at that energy.", "For the coupling and the range of masses, a band is taken as a parabola in each direction, which understates α and the polaron's mass where it flattens further out. Where it doesn't reach the phonons' energy, the parabola is fitted where it comes nearest to that, and is rough. In the coupling, a split-off band counts by its Boltzmann factor at 300 K, or is left out if it's over 0.04 eV away and flat in some direction. A polaron's mass is the conductivity mass times the factor that Feynman's whole solution gives for the ellipsoid that best fits its band.", "With so narrow a calculated gap, ε∞ and a light band's mass can be far off, and the polarons' values with them.", "The remaining notes are on the crystal's structure and ground state.", "The crystal's relaxation moved far from the starting structure.", "The crystal's strongest bonds, judged by their lengths, formed layers before its relaxation, and now form a three-dimensional network."]}, "run_times": {"this_property": ["r²SCAN+rVV10 finite-difference Γ-point phonons with their ground state (10 atoms, 90 k-points): 67 s on 16 vCPUs (Intel Xeon).", "r²SCAN DFPT permittivity and Born charges with their ground state (10 atoms, 90 k-points, further k-points of its own for the field's response): 24 s on 16 vCPUs (AMD EPYC).", "r²SCAN+rVV10 single point with band energies, 2 runs (10 atoms, 40 k-points, bands at 105 k-points): 9 to 11 s each on 16 vCPUs (Intel Xeon).", "r²SCAN+rVV10 single point with band energies, 2 runs (10 atoms, 40 k-points, bands at 5 k-points): 11 s each on 4 vCPUs (Intel Xeon).", "Together these used 31 vCPU-minutes."]}}